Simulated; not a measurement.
{"formula": "Na4LaCe3S8", "space_group": "R-3m", "property": "effective masses", "method": {"name": "r²SCAN without spin–orbit coupling or phonons, as the bare bands' conductivity masses, averaged over each edge's carriers at 300 K", "program": "The DFT code and BoltzTraP2 26.3.1"}, "notes": ["A carrier's mass is the harmonic mean over directions.", "The distance to the next band is the least at one k-point, among the states within 0.1 eV of the edge.", "The masses are averaged over magnetic domains.", "A density-of-states mass is that of one band with both spins which would hold as many carriers.", "The moments are held in their order, which a real crystal may have lost at 300 K. Another order, even of nearly the same energy, can halve or double a heavy mass.", "Values are capped at 50 mₑ. A heavier mass is only rough, and the interpolation's noise can make it far too light.", "The calculated cell is nearly 4 copies of a smaller one. That folds the bands, so the next band can be the same one, brought from another wavevector.", "The remaining notes are on the crystal's structure and ground state.", "r²SCAN leaves the 4f electron of trivalent Ce at the Fermi level, which can make an insulator a metal. A partly filled 4f shell has several states in r²SCAN, and a calculation can end in one that is up to 0.1 eV per atom above the lowest.", "r²SCAN can choose the wrong magnetic order, or give one to a crystal that really has none."], "caution": "Some of these results are doubtful; see the notes after them.", "structure": {"cell": {"a": 8.368, "c": 19.845}, "sites": [["Na", "3a", 0, 0, 0], ["Na", "9e", 0.5, 0, 0], ["La", "3b", 0, 0, 0.5], ["Ce", "9d", 0.5, 0, 0.5], ["S", "6c", 0, 0, 0.2449], ["S", "18h", 0.1654, 0.8346, 0.0881]], "relaxed_in": "r²SCAN", "starting_structure": "a calculated one from the Alexandria database"}, "values": {"electron_mass_mₑ": 10, "electron_masses_by_direction_mₑ": {"in the ab plane": 10, "along c": 10}, "electron_density_of_states_mass_mₑ": 9.4, "effective_density_of_conduction_states_at_300_K_per_cm3": 7.2e+20, "distance_to_the_next_conduction_band_of_its_spin_eV": 0.01, "distance_to_the_conduction_bottom_of_the_other_spin_eV": 0.05, "hole_mass_mₑ": "over 50", "hole_masses_by_direction_mₑ": {"in the ab plane": "over 50", "along c": "over 50"}, "hole_density_of_states_mass_mₑ": 19, "effective_density_of_valence_states_at_300_K_per_cm3": 2.1e+21, "distance_to_the_next_valence_band_of_its_spin_eV": 0.0, "distance_to_the_valence_top_of_the_other_spin_eV": 0.03}, "ground_state": {"method": "r²SCAN", "program": "dft", "energy_above_hull_meV_per_atom": 0, "magnetic_order": "ferrimagnetic", "kind_of_order_is_decided_in_this_method": false}, "notes_on_the_results": {"notes": ["Holes: 54 mₑ in the ab plane and 600 along c, with a harmonic mean of 78. Their density-of-states mass, that of one band with both spins which would hold as many carriers as all their valleys do, is 18.9 mₑ. At the edge's own wavevector, the next band of its spin lies 0.07 eV lower. Among the states within 0.1 eV of the edge, that vertical distance falls to zero. The other spin's edge lies about 0.03 eV lower.", "The gap of these bands, 0.91 eV, is well under HSE06's, 2.98, so their edges may be other states than the real ones, or have other shapes.", "The conduction band may be cerium's 4f, which r²SCAN misplaces.", "A check of the slopes at some points suggests that the interpolation makes the holes about 12% too heavy.", "The remaining notes are on the crystal's structure and ground state.", "The magnetic order is undecided, since the lowest states are too close to rank with confidence.", "The magnetic order is in doubt, since the runs that ranked the orders may have filled the orbitals differently.", "Beside the open 4f shell of trivalent Ce, the gap in r²SCAN usually opens at the 4f levels, and one of this size was typically a third of HSE06's in our tests."], "on_the_method": {"known_error": "We have no test on magnets or on bands as narrow as its electrons' and holes', whose masses depend strongly on the functional, and whose real carriers often hop as small polarons."}}, "run_times": {"this_property": ["r²SCAN single point with band energies, 5 runs (16 atoms, 128 k-points, spin-polarised): from 65 s (bands at 39 k-points) to 4.5 min (bands at 320 k-points) on 16 vCPUs (Intel Xeon), summing to 13 min.", "BoltzTraP2, band interpolation and Boltzmann transport (16 atoms, 18 bands, 547 irreducible k-points): 6 s on 4 vCPUs (Intel Xeon).", "Together these used 3.6 vCPU-hours."]}}